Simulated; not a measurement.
{"material": "NiSi₂ on InGaAs₂(110)", "family": "semiconductors under one contact", "design": {"semiconductor": "InGaAs2", "face": "(110)", "contact": "NiSi2"}, "name": "NiSi₂ on InGaAs₂(110)", "semiconductor": "InGaAs2", "semiconductor_face": "(110)", "contact": "NiSi2", "contact_structure": "fluorite type", "contact_space_group": "Fm-3m", "spin": "none, so any magnetic order is left out", "terminating_element": null, "segregated_element": null, "method": "Periodic cells of alternating semiconductor and contact, each with two interfaces and its own orientation of the contact, which takes the strain. The learned potential PET-MAD chose each cell's endings and arrangement. Our DFT code then relaxed all but the semiconductor's middle in r²SCAN (PAW, 480 eV). A barrier joins r²SCAN's Fermi level to the bulk's HSE06 band edges through the electrostatic potential in that middle, with spin–orbit coupling in the valence edge. It and the interface energy are means of the cell's two interfaces. The interface energy is against the bulk semiconductor and the strained contact, whose strain energy is the learned potential's, at the chemical potentials given, which are in the middle of any range that is left free, and against the pure element for any added atoms. That with no reservoir has each cell at the potentials that favour it least, of those that the two crystals allow with the difference between the two mixed elements held as given. A relaxation has settled once its forces are under 0.12 eV/Å and the next step promises under 0.03 eV, or once they are under 0.35 eV/Å and two steps have gained under 0.03 eV.", "check_against_measurements": {"summary": "The calculated electron barriers were compared with 84 published values, for cleanly laid metals and a few silicides on 16 semiconductors, and their difference between two semiconductors under one contact was 0.42 eV off (root mean square), or 0.38 eV without two partly finished cases. Diamond, SiC, GaN and ZnO were then set aside, as their barriers had been 0.6 to 1.2 eV off in separate checks of changing the contact, and on the other eleven it was 0.30 eV off, against 0.58 eV for predicting none, with barriers that were 0.16 eV too low on average, and nearly 0.4 eV on ZnS, ZnTe and CdTe. The difference between two contacts on one III–V crystal was worse than predicting none, and so was that between two nitrides or other such compounds on Si or Ge. On Ge, counting a later comparison, six of the seven contacts that were calculated under 0.35 eV measure 0.49 to 0.60. The ordered alloys, InAs, GaSb, AlSb, AlP, BP, BAs, BeTe, CdSe, the polar faces of CdS, compound contacts on any of these but Si and Ge, hole barriers, interface energies and the effect of changing the face are unchecked.", "properties": {"electron barrier": {"bar": "missed, with an error in a change of 0.42 eV, against a bar of 0.40 and 1.50 for predicting no change, once two partly finished cases are counted", "least_change_taken_as_resolved": "0.45 eV"}}, "failed": {"a barrier's change between two contacts on one III–V crystal": "an error in a change of 0.22 eV, against a bar of 0.40 and 0.17 for predicting no change", "a barrier's change between two nitrides or other such compounds on Si or Ge": "an error in a change of 0.36 eV, against a bar of 0.40 and 0.26 for predicting no change"}}, "notes": ["with one cell, the barrier is that of the arrangement found, and another search could give a different one", "arsenic's chemical potential is against its layers as r²SCAN relaxed them, which lie much further apart than in grey arsenic", "every interface is clean and at 0 K; the search lets the outer 3 to 4 Å of each crystal mix, which for a reactive metal can take up most or all of the contact, as that may be only 11 Å thick", "the search is short and can miss the lowest arrangement, and the barriers have no image lowering or band bending", "the k-mesh is shifted to leave out the zone's centre, so states at a band's very edge aren't sampled; a negative barrier means that the Fermi level lies in the band, and its size is rough", "VASP supplied the band edges' small steps from the k-mesh to the true extrema, and the spin–orbit shift", "the two mixed elements' chemical potentials differ as the energies of formation of InAs and GaAs do, or as nearly as the contact allows", "InGaAs₂ is an ordered crystal, which stands for the alloy with equal parts"], "caution": "Some of these results are doubtful; see the notes after them.", "electron_barrier_eV": -0.07, "hole_barrier_eV": 0.59, "hse06_band_gap_eV": 0.52, "interface_energy_J_per_m2": 0.99, "interface_energy_with_no_reservoir_J_per_m2": 1.08, "values_are": "means over the cells", "cells_without_a_result": 0, "barrier_standard_error_eV": 0.14, "barrier_standard_error_is": "from the 0.14 eV by which such a contact's cells usually scatter", "chemical_potentials_against_the_elements_eV": {"In": -0.36, "Ga": -0.49, "As": -0.36, "Ni": -0.53, "Si": -0.26}, "cells": [{"contact_face": "(110)", "contact_strains_percent": [-4.8, -5.5], "area_angstrom2": 73.8, "formula": "As39Ga18In21Ni29Si55", "electron_barrier_eV": -0.07, "hole_barrier_eV": 0.59, "interface_energy_J_per_m2": 0.99, "k_mesh": [4, 4, 1], "largest_force_eV_per_angstrom": 0.058, "relaxation_settled": true, "thickest_mixed_layer_angstrom": 0.0, "contact_atoms": 84, "contact_atoms_over_3.6_angstrom_from_the_semiconductors": 60, "structure_from_the_learned_potential": {"lattice_angstrom": [[4.154, 5.92, 0.0], [-8.308, 5.92, 0.0], [-1.988, 2.46, 41.642]], "species": ["Ni", "Ni", "Ni", "Si", "Si", "Si", "Ni", "Si", "Si", "Si", "Si", "Si", "Si", "Si", "Ni", "Si", "Ni", "Si", "Si", "Si", "Ni", "Si", "Ni", "Si", "In", "As", "As", "As", "In", "In", "Ga", "As", "Ga", "Ga", "As", "As", "As", "As", "As", "In", "In", "In", "Ga", "Ga", "Ga", "As", "As", "As", "As", "In", "As", "In", "As", "In", "Ga", "As", "Ga", "As", "Ga", "As", "As", "In", "As", "In", "As", "In", "Ga", "As", "Ga", "As", "Ga", "As", "As", "In", "As", "In", "As", "In", "Ga", "As", "Ga", "As", "Ga", "As", "As", "As", "As", "In", "In", "In", "Ga", "Ga", "Ga", "As", "As", "As", "As", "As", "In", "As", "In", "In", "Ni", "Si", "Si", "Ni", "Si", "Ni", "Si", "Ni", "Ni", "Si", "Si", "Si", "Si", "Si", "Si", "Si", "Si", "Ni", "Si", "Si", "Si", "Ni", "Ni", "Ni", "Si", "Si", "Si", "Si", "Si", "Si", "Si", "Si", "Ni", "Ni", "Ni", "Ni", "Si", "Si", "Si", "Si", "Si", "Si", "Si", "Si", "Ni", "Ni", "Ni", "Ni", "Si", "Si", "Si", "Si", "Si", "Si", "Si", "Si", "Ni", "Ni", "Ni", "Ni"], "cartesian_positions_angstrom": [[-6.159, 5.128, -18.031], [-4.088, 8.089, -18.01], [-2.004, 2.162, -17.903], [-1.973, 8.799, -17.903], [0.008, 7.368, -17.866], [-6.207, 7.369, -17.879], [0.063, 5.133, -17.826], [-4.114, 10.35, -17.819], [-4.043, 5.843, -17.813], [0.121, 2.884, -17.826], [2.209, 5.841, -17.78], [-2.062, 4.427, -17.75], [-5.027, 8.776, -15.981], [-3.049, 2.834, -15.95], [-1.036, 8.082, -15.958], [-5.24, 4.43, -15.944], [1.163, 2.171, -15.92], [-3.155, 7.386, -15.898], [1.105, 4.45, -15.84], [-7.068, 5.856, -15.889], [3.268, 5.14, -15.804], [-1.01, 1.5, -15.812], [-3.133, 5.137, -15.795], [-0.95, 5.835, -15.67], [-2.012, 8.919, -13.612], [-4.298, 10.344, -13.552], [-0.009, 4.682, -13.508], [-4.006, 4.661, -13.472], [-6.383, 8.619, -13.442], [-1.994, 2.94, -13.401], [-4.199, 11.696, -11.451], [-2.039, 7.382, -11.478], [-4.078, 5.99, -11.411], [-0.0, 6.0, -11.393], [2.128, 7.238, -11.39], [-6.28, 7.134, -11.351], [0.005, 4.574, -9.362], [-4.118, 4.593, -9.356], [-4.179, 10.425, -9.336], [-2.046, 8.925, -9.351], [-2.063, 2.976, -9.334], [-6.263, 8.85, -9.34], [-4.163, 11.826, -7.267], [0.003, 5.925, -7.26], [-4.139, 5.931, -7.259], [-2.062, 7.3, -7.288], [2.082, 7.284, -7.273], [-6.239, 7.265, -7.265], [-4.154, 4.557, -5.193], [-2.077, 8.88, -5.193], [-4.154, 10.478, -5.193], [-6.231, 8.88, -5.193], [0.0, 4.557, -5.193], [-2.077, 2.96, -5.193], [-4.154, 5.92, -3.116], [-2.077, 7.283, -3.116], [-8.308, 5.92, -3.116], [-6.231, 7.283, -3.116], [0.0, 5.92, -3.116], [2.077, 7.283, -3.116], [-4.154, 4.557, -1.038], [-2.077, 8.88, -1.038], [-4.154, 10.478, -1.038], [-6.231, 8.88, -1.038], [0.0, 4.557, -1.038], [-2.077, 2.96, -1.038], [-4.154, 5.92, 1.038], [-2.077, 7.283, 1.038], [-8.308, 5.92, 1.038], [-6.231, 7.283, 1.038], [0.0, 5.92, 1.038], [2.077, 7.283, 1.038], [-4.154, 4.557, 3.116], [-2.077, 8.88, 3.116], [-4.154, 10.478, 3.116], [-6.231, 8.88, 3.116], [0.0, 4.557, 3.116], [-2.077, 2.96, 3.116], [-4.154, 5.92, 5.193], [-2.077, 7.283, 5.193], [-8.308, 5.92, 5.193], [-6.231, 7.283, 5.193], [0.0, 5.92, 5.193], [2.077, 7.283, 5.193], [-4.145, 10.454, 7.219], [-0.013, 4.548, 7.274], [-4.156, 4.55, 7.287], [-6.233, 8.891, 7.266], [-2.096, 2.96, 7.27], [-2.065, 8.848, 7.301], [-4.18, 11.882, 9.203], [-4.15, 5.905, 9.356], [0.008, 5.877, 9.364], [-6.22, 7.225, 9.31], [2.041, 7.304, 9.373], [-2.065, 7.254, 9.431], [-4.254, 10.52, 11.199], [0.045, 4.258, 11.326], [-2.068, 9.031, 11.368], [-4.106, 4.628, 11.533], [-6.066, 8.533, 11.544], [-2.279, 2.719, 11.643], [3.36, 6.127, 12.816], [1.223, 5.355, 13.082], [-4.955, 5.396, 13.735], [-0.779, 4.564, 13.774], [-7.163, 6.889, 13.848], [-3.05, 10.563, 13.845], [-2.899, 8.234, 13.826], [-5.1, 7.703, 13.872], [1.296, 7.426, 13.871], [-0.896, 6.869, 13.844], [-5.274, 9.992, 14.012], [-0.812, 2.306, 14.014], [-1.883, 5.298, 15.662], [0.245, 8.322, 15.693], [-1.97, 9.829, 15.714], [0.158, 3.934, 15.774], [-4.045, 6.883, 15.762], [-4.029, 4.654, 15.776], [-3.955, 11.268, 15.855], [-6.014, 8.321, 15.881], [2.205, 6.846, 15.876], [-1.912, 7.582, 15.877], [0.205, 1.663, 15.989], [2.261, 4.614, 16.082], [-2.898, 8.296, 17.814], [1.213, 5.371, 17.871], [-4.976, 5.336, 17.782], [-0.85, 2.404, 17.821], [-3.013, 3.931, 17.746], [-7.116, 6.854, 17.864], [-0.913, 6.872, 17.784], [-5.044, 9.807, 17.903], [-0.903, 4.64, 17.792], [-5.004, 7.568, 17.868], [1.183, 7.619, 17.848], [-2.932, 10.53, 17.827], [-1.882, 5.35, 19.772], [-6.019, 8.3, 19.824], [0.198, 8.316, 19.805], [-3.947, 11.262, 19.794], [2.188, 6.884, 19.812], [-1.939, 9.82, 19.782], [0.106, 3.922, 19.781], [-4.018, 6.861, 19.82], [0.158, 1.672, 19.789], [-3.991, 4.628, 19.802], [2.231, 4.631, 19.823], [-1.908, 7.582, 19.81], [-0.851, 2.402, 21.738], [-4.984, 5.342, 21.789], [1.222, 5.362, 21.757], [-2.901, 8.295, 21.807], [-5.059, 9.818, 21.762], [-0.928, 6.88, 21.81], [-7.133, 6.861, 21.745], [-2.998, 3.917, 21.781], [-2.941, 10.535, 21.743], [1.184, 7.601, 21.809], [-5.015, 7.576, 21.815], [-0.894, 4.643, 21.764]]}, "structure_relaxed_in_r2scan": {"lattice_angstrom": [[4.154, 5.92, 0.0], [-8.308, 5.92, 0.0], [-1.981, 2.462, 41.667]], "species": ["Ni", "Ni", "Ni", "Si", "Si", "Si", "Ni", "Si", "Si", "Si", "Si", "Si", "Si", "Si", "Ni", "Si", "Ni", "Si", "Si", "Si", "Ni", "Si", "Ni", "Si", "In", "As", "As", "As", "In", "In", "Ga", "As", "Ga", "Ga", "As", "As", "As", "As", "As", "In", "In", "In", "Ga", "Ga", "Ga", "As", "As", "As", "As", "In", "As", "In", "As", "In", "Ga", "As", "Ga", "As", "Ga", "As", "As", "In", "As", "In", "As", "In", "Ga", "As", "Ga", "As", "Ga", "As", "As", "In", "As", "In", "As", "In", "Ga", "As", "Ga", "As", "Ga", "As", "As", "As", "As", "In", "In", "In", "Ga", "Ga", "Ga", "As", "As", "As", "As", "As", "In", "As", "In", "In", "Ni", "Si", "Si", "Ni", "Si", "Ni", "Si", "Ni", "Ni", "Si", "Si", "Si", "Si", "Si", "Si", "Si", "Si", "Ni", "Si", "Si", "Si", "Ni", "Ni", "Ni", "Si", "Si", "Si", "Si", "Si", "Si", "Si", "Si", "Ni", "Ni", "Ni", "Ni", "Si", "Si", "Si", "Si", "Si", "Si", "Si", "Si", "Ni", "Ni", "Ni", "Ni", "Si", "Si", "Si", "Si", "Si", "Si", "Si", "Si", "Ni", "Ni", "Ni", "Ni"], "cartesian_positions_angstrom": [[-6.157, 5.12, -18.063], [-4.094, 8.09, -18.007], [-2.01, 2.168, -17.894], [-1.974, 8.789, -17.914], [0.001, 7.369, -17.872], [-6.218, 7.363, -17.898], [0.064, 5.133, -17.838], [-4.117, 10.346, -17.829], [-4.044, 5.847, -17.819], [0.116, 2.88, -17.841], [2.21, 5.843, -17.785], [-2.062, 4.428, -17.742], [-5.036, 8.772, -15.979], [-3.059, 2.831, -15.942], [-1.045, 8.078, -15.95], [-5.244, 4.422, -16.002], [1.155, 2.167, -15.934], [-3.168, 7.381, -15.893], [1.108, 4.447, -15.868], [-7.065, 5.844, -15.923], [3.272, 5.124, -15.814], [-1.01, 1.487, -15.815], [-3.136, 5.127, -15.803], [-0.951, 5.824, -15.655], [-1.986, 8.956, -13.625], [-4.309, 10.337, -13.558], [0.005, 4.672, -13.466], [-3.971, 4.683, -13.456], [-6.395, 8.573, -13.467], [-1.985, 2.946, -13.397], [-4.205, 11.683, -11.449], [-2.037, 7.412, -11.466], [-4.06, 5.993, -11.398], [-0.014, 6.006, -11.374], [2.12, 7.234, -11.385], [-6.279, 7.124, -11.34], [0.005, 4.582, -9.345], [-4.112, 4.603, -9.34], [-4.182, 10.426, -9.324], [-2.042, 8.934, -9.348], [-2.062, 2.973, -9.347], [-6.267, 8.845, -9.355], [-4.165, 11.827, -7.27], [0.004, 5.924, -7.26], [-4.139, 5.935, -7.26], [-2.06, 7.305, -7.284], [2.081, 7.288, -7.272], [-6.242, 7.27, -7.264], [-4.154, 4.557, -5.193], [-2.077, 8.88, -5.193], [-4.154, 10.478, -5.193], [-6.231, 8.88, -5.193], [0.0, 4.557, -5.193], [-2.077, 2.96, -5.193], [-4.154, 5.92, -3.116], [-2.077, 7.283, -3.116], [-8.308, 5.92, -3.116], [-6.231, 7.283, -3.116], [0.0, 5.92, -3.116], [2.077, 7.283, -3.116], [-4.154, 4.557, -1.038], [-2.077, 8.88, -1.038], [-4.154, 10.478, -1.038], [-6.231, 8.88, -1.038], [0.0, 4.557, -1.038], [-2.077, 2.96, -1.038], [-4.154, 5.92, 1.038], [-2.077, 7.283, 1.038], [-8.308, 5.92, 1.038], [-6.231, 7.283, 1.038], [0.0, 5.92, 1.038], [2.077, 7.283, 1.038], [-4.154, 4.557, 3.116], [-2.077, 8.88, 3.116], [-4.154, 10.478, 3.116], [-6.231, 8.88, 3.116], [0.0, 4.557, 3.116], [-2.077, 2.96, 3.116], [-4.154, 5.92, 5.193], [-2.077, 7.283, 5.193], [-8.308, 5.92, 5.193], [-6.231, 7.283, 5.193], [0.0, 5.92, 5.193], [2.077, 7.283, 5.193], [-4.146, 10.45, 7.195], [-0.012, 4.562, 7.268], [-4.158, 4.558, 7.274], [-6.238, 8.891, 7.271], [-2.097, 2.967, 7.272], [-2.062, 8.84, 7.319], [-4.183, 11.878, 9.176], [-4.148, 5.915, 9.35], [0.014, 5.883, 9.373], [-6.228, 7.223, 9.293], [2.047, 7.316, 9.36], [-2.065, 7.268, 9.447], [-4.302, 10.51, 11.147], [0.06, 4.268, 11.316], [-2.108, 9.082, 11.374], [-4.122, 4.64, 11.517], [-6.075, 8.503, 11.552], [-2.263, 2.749, 11.645], [3.347, 6.128, 12.777], [1.217, 5.344, 13.115], [-4.978, 5.4, 13.73], [-0.813, 4.515, 13.759], [-7.169, 6.839, 13.837], [-3.042, 10.519, 13.826], [-2.913, 8.22, 13.834], [-5.117, 7.703, 13.878], [1.283, 7.432, 13.864], [-0.912, 6.846, 13.829], [-5.269, 9.978, 14.01], [-0.795, 2.263, 14.016], [-1.871, 5.303, 15.673], [0.242, 8.313, 15.702], [-1.964, 9.819, 15.705], [0.141, 3.919, 15.777], [-4.044, 6.885, 15.755], [-4.022, 4.655, 15.76], [-3.958, 11.249, 15.826], [-6.005, 8.319, 15.9], [2.208, 6.847, 15.878], [-1.907, 7.581, 15.864], [0.223, 1.642, 15.97], [2.24, 4.618, 16.07], [-2.884, 8.294, 17.806], [1.219, 5.374, 17.881], [-4.969, 5.331, 17.781], [-0.831, 2.398, 17.808], [-3.014, 3.937, 17.752], [-7.112, 6.856, 17.859], [-0.909, 6.876, 17.786], [-5.049, 9.812, 17.894], [-0.896, 4.637, 17.788], [-4.993, 7.569, 17.889], [1.195, 7.626, 17.846], [-2.932, 10.533, 17.814], [-1.88, 5.356, 19.766], [-6.015, 8.302, 19.84], [0.204, 8.325, 19.809], [-3.944, 11.263, 19.791], [2.193, 6.884, 19.824], [-1.933, 9.819, 19.786], [0.11, 3.92, 19.782], [-4.004, 6.863, 19.846], [0.166, 1.674, 19.785], [-3.989, 4.636, 19.826], [2.237, 4.632, 19.837], [-1.898, 7.588, 19.806], [-0.84, 2.399, 21.737], [-4.979, 5.345, 21.809], [1.23, 5.358, 21.776], [-2.89, 8.294, 21.817], [-5.062, 9.832, 21.776], [-0.927, 6.88, 21.822], [-7.134, 6.864, 21.737], [-3.003, 3.918, 21.812], [-2.941, 10.539, 21.752], [1.194, 7.599, 21.829], [-5.015, 7.587, 21.846], [-0.89, 4.641, 21.769]]}}], "notes_on_the_results": {"notes": ["at electron barriers under 0.17 eV the Fermi level is inside r²SCAN's own conduction band, whose electrons may hold the barrier up", "the search could add or remove atoms at the chemical potentials given, as if from a reservoir, and the interface energy includes what that gained; had the two crystals been their only source, with pure elements left over or the alloy's proportions shifted, the same cells would give 1.08 J/m², or less if those elements reacted in turn", "the calculated gap is 0.2 to 0.4 eV narrower than the measured one"]}, "run_times": ["structure search with the learned potential PET-MAD (162 atoms): 888 s on 16 vCPUs (AMD EPYC).", "r²SCAN relaxation in our DFT code (162 atoms): 513 s on 16 vCPUs (Intel Xeon).", "r²SCAN single point in our DFT code (162 atoms): 372 s on 60 vCPUs (Intel Xeon)."]}